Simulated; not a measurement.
{"formula": "Ba", "space_group": "Fm-3m", "property": "Bader charges", "method": {"name": "r²SCAN, with Bader's analysis of the density", "program": "our DFT code", "known_error": "In our tests on over 100 crystals, our DFT code's and VASP's mean charges of an element differed by 0.01 e in the median, and by about 0.3 e at most, in perchlorates, where our DFT code's match a calculation with all the electrons."}, "notes": ["A Bader charge is not an oxidation state: in a salt it's usually smaller, and in an alloy it also counts how the atoms share the space.", "Our own script averages the atoms' charges, and gives any maximum of the density on a bond between two like atoms of a non-metal or metalloid to those atoms.", "Electrons between the atoms, as in an electride, count as an atom's unless the density has a maximum there.", "The remaining notes are on the crystal's structure and ground state.", "A real form can lie above another if it is made at high pressure or temperature. DFT can also misrank two forms, as r²SCAN puts rutile above anatase, and hcp Co above bcc."], "caution": "The crystal's structure or ground state is in some doubt; see the notes after the results.", "values": {"mean_charges_e": {"Ba": 0.0}, "mean_basin_volumes_Å3": {"Ba": 67.1}}, "structure": {"cell": {"a": 6.45}, "sites": [["Ba", "4a", 0, 0, 0]], "relaxed_in": "r²SCAN", "starting_structure": "a calculated one from the Materials Project"}, "ground_state": {"method": "r²SCAN", "program": "our DFT code", "energy_above_hull_meV_per_atom": 34, "magnetic_order": "none"}, "notes_on_the_results": {"notes": ["The remaining notes are on the crystal's structure and ground state.", "Another structure of this formula, one from the Materials Project in space group Im-3m, lies 34 meV per atom below the crystal."]}, "run_times": {"this_property": ["Our DFT code, r²SCAN single point with Bader charges (1 atom, 15×15×15 k-mesh): 3 s on 4 vCPUs (AMD EPYC)."]}}